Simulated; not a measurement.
{"formula": "C17H17BrO5", "space_group": "P2_1", "property": "refractive index and optical absorption", "method": {"name": "r²SCAN+rVV10 by independent particles, moved to HSE06's gap, without excitons, local fields, phonons or spin–orbit coupling", "program": "dft", "known_error": "In our tests on three crystals of molecules or rare-gas atoms the refractive index was 6 to 9% too high, partly because their relaxed cells are denser than the measured ones."}, "notes": ["Local fields, which are strong in a molecule or a molecular ion, would lower the index most along its bonds, and can halve the birefringence, though they hardly changed a carbonate's.", "The onsets rest on HSE06's gap, which is too narrow in such crystals, and leave out excitons, which lower a real edge and so take back much of that error, or reverse it. In our two tests, that gap lay 0.3 and 0.4 eV above the measured edge of absorption.", "Coordinates of k are in the reciprocal axes of the conventional cell.", "The remaining notes are on the crystal's structure and ground state.", "In a crystal of molecules, the gap in r²SCAN+rVV10 was typically 35 to 45% narrower than by G₀W₀ in our tests."], "values": {"refractive_index_at_long_wavelengths": 1.73, "electronic_permittivity": 3.0, "refractive_index_at_589_nm": 1.77, "refractive_index_at_589_nm_by_polarisation": {"nearly perpendicular to the bc plane": 1.61, "along b": 1.78, "at 4° from c": 1.9}, "birefringence_at_long_wavelengths": 0.255, "birefringence_at_589_nm": 0.288, "abbe_number": 27, "onset_of_direct_absorption_at_1_per_μm_eV": 4.63, "onset_above_band_gap_eV": 0.0, "onset_of_direct_absorption_at_10_per_μm_eV": 4.7, "direct_absorption_at_589_nm_per_μm": 0, "efficiency_of_an_ideal_solar_cell_0.5_μm_thick_by_direct_absorption_percent": 0.0}, "structure": {"cell": {"a": 7.282, "b": 9.179, "c": 11.758, "beta": 107.71}, "sites": [["C", "2a", 0.0074, 0, 0.1751], ["C", "2a", 0.015, 0.2721, 0.7219], ["C", "2a", 0.0363, 0.4259, 0.7367], ["C", "2a", 0.0424, 0.6922, 0.1813], ["C", "2a", 0.0791, 0.8114, 0.6774], ["C", "2a", 0.0809, 0.9337, 0.0831], ["C", "2a", 0.1017, 0.5311, 0.659], ["C", "2a", 0.1362, 0.6697, 0.7409], ["C", "2a", 0.1668, 0.7835, 0.1244], ["C", "2a", 0.2969, 0.4848, 0.6465], ["C", "2a", 0.3901, 0.3257, 0.2015], ["C", "2a", 0.3983, 0.3275, 0.321], ["C", "2a", 0.4479, 0.0619, 0.6543], ["C", "2a", 0.4552, 0.0624, 0.7736], ["C", "2a", 0.4642, 0.4438, 0.1559], ["C", "2a", 0.4788, 0.4453, 0.3941], ["C", "2a", 0.4923, 0.4446, 0.5232], ["H", "2a", 0.0081, 0.0993, 0.5091], ["H", "2a", 0.0402, 0.4264, 0.9999], ["H", "2a", 0.0669, 0.3085, 0.3835], ["H", "2a", 0.0934, 0.1607, 0.8859], ["H", "2a", 0.0917, 0.9002, 0.741], ["H", "2a", 0.1159, 0.5915, 0.2192], ["H", "2a", 0.175, 0.8358, 0.6244], ["H", "2a", 0.1881, 1.0047, 0.0637], ["H", "2a", 0.1902, 0.7252, 0.0491], ["H", "2a", 0.286, 0.6702, 0.7976], ["H", "2a", 0.3076, 0.8, 0.1901], ["H", "2a", 0.3292, 0.2333, 0.1455], ["H", "2a", 0.3414, 0.2355, 0.3574], ["H", "2a", 0.3758, 0.1508, 0.5975], ["H", "2a", 0.3969, 0.1533, 0.8102], ["H", "2a", 0.3986, 0.0206, 0.426], ["H", "2a", 0.4718, 0.8369, 0.4369], ["O", "2a", 0.0251, 0.6425, 0.8256], ["O", "2a", 0.047, 0.0452, 0.4486], ["O", "2a", 0.0509, 0.2072, 0.6391], ["O", "2a", 0.3047, 0.4867, 0.5348], ["O", "2a", 0.4335, 0.4543, 0.7322], ["Br", "2a", 0.4596, 0.4407, 0.9935]], "relaxed_in": "r²SCAN+rVV10", "starting_structure": "a measured one from the Crystallography Open Database"}, "ground_state": {"method": "r²SCAN+rVV10", "program": "dft", "energy_above_hull_meV_per_atom": 213, "magnetic_order": "none"}, "notes_on_the_results": {"notes": ["Every transition is moved up by 0.87 eV, which makes the least direct gap 4.63 eV, as in HSE06. That is also its band gap.", "The transition across r²SCAN+rVV10's least direct gap, at the zone-boundary point k = (0.5, 0, −0.5), is allowed: its Kane energy 2|p|²/m is 1.31 eV, as a mean over polarisations. That is summed over the 2 transitions within about 0.03 eV of the lowest.", "Some polarisation reaches 1 per μm at 4.63 eV, and at 5.03 eV all of them do, a spread of 0.40 eV. The first polarisation lies at 5° from c and the last along a, 65° apart.", "Up to 12 eV, the mean ε₂, smoothed by 0.1 eV, has 8 peaks, of which the lowest in energy and the most prominent are 3.5 at 4.8 eV, 3.1 at 5.6 eV, 3.4 at 6.2 eV and 1.6 at 7.6 eV."]}, "run_times": {"this_property": ["HSE06 single point with band energies (80 atoms, 6 k-points, bands at 6 k-points): 2.3 min on 16 vCPUs (Intel Xeon).", "r²SCAN+rVV10 single point with independent-particle optics (80 atoms, 24 k-points, 308 bands, k·p interpolation between the k-points): 2.0 min on 16 vCPUs (Intel Xeon).", "r²SCAN+rVV10 single point with independent-particle optics (80 atoms, 24 k-points, 1 k-point for the optics, 118 empty bands): 79 s on 16 vCPUs (Intel Xeon).", "Together these used 89 vCPU-minutes."]}}